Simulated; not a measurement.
{"formula": "CH2ClHgN5", "space_group": "P2_1/c", "property": "spin–orbit splittings at the band edges", "method": {"name": "r²SCAN with spin–orbit coupling", "program": "dft", "known_error": "In our tests on 11 semiconductors with no atom heavier than tellurium, r²SCAN's split-off energies were typically 5% under the measured ones (in Carrier and Wei, arXiv:cond-mat/0403409), while its gaps are usually too narrow, and its spin splittings have had only one test against measurement (Sakano et al., arXiv:1205.3005)."}, "notes": ["The bands, and so the gap, were made self-consistent with spin–orbit coupling, with no atom moved.", "The crystal has an inversion, which with time reversal keeps every level twofold, so no band's spins are split.", "Coordinates of k are in the reciprocal axes of the conventional cell.", "The remaining notes are on the crystal's structure and ground state.", "The gap in r²SCAN+rVV10 is typically 20 to 30% too narrow, by our tests."], "caution": "The crystal's structure or ground state is in some doubt; see the notes after the results.", "structure": {"cell": {"a": 8.115, "b": 6.774, "c": 11.547, "beta": 131.05}, "sites": [["Hg", "4e", 0.0877, 0.2446, 0.1604], ["C", "4e", 0.4137, 0.7019, 0.0347], ["N", "4e", 0.2312, 0.6418, 0.005], ["N", "4e", 0.2953, 0.551, 0.1336], ["N", "4e", 0.4151, 0.1483, 0.32], ["N", "4e", 0.4208, 0.7071, 0.4364], ["N", "4e", 0.4968, 0.0543, 0.2635], ["H", "4e", 0.2862, 0.7123, 0.3231], ["H", "4e", 0.4326, 0.1746, 0.0324], ["Cl", "4e", 0.0579, 0.1547, 0.8894]], "relaxed_in": "r²SCAN+rVV10", "starting_structure": "a measured one from the Crystallography Open Database"}, "values": {"r²SCAN_gap_without_the_coupling_eV": 2.99, "r²SCAN_gap_with_the_coupling_eV": 3.0, "valence_top_at": "near k = (0.29, 0.38, −0.08)", "conduction_bottom_at": "Γ", "valence_spin_splitting_meV": 0, "valence_spin_splitting_coefficient_α_eV_Å": 0, "conduction_spin_splitting_meV": 0, "conduction_spin_splitting_coefficient_α_eV_Å": 0}, "ground_state": {"method": "r²SCAN+rVV10", "program": "dft", "energy_above_hull_meV_per_atom": 268, "magnetic_order": "none"}, "notes_on_the_results": {"notes": ["Without the coupling, neither edge is a threefold level that lies clear of the other bands, so no split-off energy is given.", "The remaining notes are on the crystal's structure and ground state.", "Learned potentials relaxed some other structures of this formula and put them higher, and DFT didn't calculate them, so one may still be lower."]}, "run_times": {"this_property": ["r²SCAN single point (40 atoms, 24 k-points): 24 s on 4 vCPUs (AMD EPYC).", "r²SCAN single point (40 atoms, 90 k-points): 18 s on 16 vCPUs (AMD EPYC).", "r²SCAN single point with band energies, 2 runs (40 atoms, 24 k-points): 12 s (bands at 25 k-points) and 22 s (bands at 76 k-points) on 16 vCPUs (AMD EPYC).", "r²SCAN+SOC single point with band energies (40 atoms, 24 k-points, with a search for the band edges over many further k-points): 42 s on 16 vCPUs (AMD EPYC).", "Together these used 27 vCPU-minutes."]}}